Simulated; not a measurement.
{"formula": "Ca6Au5As", "space_group": "Immm", "property": "Mössbauer parameters", "of": {"nucleus": "197Au"}, "method": {"name": "r²SCAN", "program": "dft", "known_error": "Those of linear gold(I) were 11 to 38% too small, and those of square-planar gold(III) up to 1.9 mm/s off, most of all where the measured one is near zero."}, "notes": ["Spin–orbit coupling is left out, which can move the gradients at and beside Au. In our tests it moved some heavy elements' by next to nothing, and Bi's in Bi₂Se₃ by over half.", "Where the asymmetry is near 1, the signs and Vzz's axis say little.", "The line was fitted to shifts from −1.47 to +2.45 mm/s, so one outside that range may be further off."], "caution": "Some of these results are doubtful; see the notes after them.", "structure": {"cell": {"a": 5.049, "b": 7.249, "c": 15.419}, "sites": [["Ca", "4g", 0, 0.2569, 0], ["Ca", "8l", 0, 0.2455, 0.3366], ["Au", "2b", 0, 0.5, 0.5], ["Au", "4i", 0, 0, 0.1649], ["Au", "4j", 0.5, 0, 0.3195], ["As", "2c", 0.5, 0.5, 0]], "relaxed_in": "r²SCAN", "starting_structure": "a calculated one from the Alexandria database"}, "values": {"sites": {"Au1": {"isomer_shift_mm_per_s": null, "quadrupole_splitting_mm_per_s": 1.68, "Vzz_1e21_V_per_m2": 15.6, "asymmetry": 0.31, "Vzz_axis": "along b"}, "Au2": {"isomer_shift_mm_per_s": null, "quadrupole_splitting_mm_per_s": 0.45, "Vzz_1e21_V_per_m2": 3.74, "asymmetry": 0.93, "Vzz_axis": "along a"}, "Au3": {"isomer_shift_mm_per_s": null, "quadrupole_splitting_mm_per_s": -0.7, "Vzz_1e21_V_per_m2": -6.52, "asymmetry": 0.18, "Vzz_axis": "along b"}}}, "ground_state": {"method": "r²SCAN", "program": "dft", "energy_above_hull_meV_per_atom": 46, "magnetic_order": "none"}, "notes_on_the_results": {"notes": ["The parameters are for atoms at rest. Velocities are for the γ ray of 77.3 keV. The splitting has the sign of eQVzz, for the ground level's tabulated quadrupole moment Q of +547 mb (Stone, IAEA, INDC(NDS)-0833, 2021). A site's number counts its element's sites in the structure's order.", "At Au1 the isomer shift comes out as +6.92 mm/s.", "At Au2 the isomer shift comes out as +6.08 mm/s.", "At Au2, a coarser mesh of k-points changes the quadrupole splitting by 0.05 mm/s.", "At Au3 the isomer shift comes out as +7.00 mm/s.", "At Au3, a coarser mesh of k-points changes the quadrupole splitting by 0.06 mm/s.", "By Löwdin's projections in the DFT code, Au1's d orbitals hold 9.72 electrons, and dxy + dx²−y² − (dxz + dyz)/2 − dz² is −0.02, with z along the axis of Vzz; Au2's d orbitals hold 9.71 electrons, and dxy + dx²−y² − (dxz + dyz)/2 − dz² is 0.00, with z along the axis of Vzz; Au3's d orbitals hold 9.72 electrons, and dxy + dx²−y² − (dxz + dyz)/2 − dz² is +0.01, with z along the axis of Vzz. These counts move charge from anions to cations, so they compare only between sites with like neighbours, and to about 0.03 electron. A positive imbalance makes Vzz more positive, but uneven p orbitals, which aren't counted, often outweigh it.", "The isomer shift is against a source in Pt, from the density at the nucleus by a straight line that is fitted to the measured shifts of 12 sites. It misses those by nearly a fifth of their range, so the shift isn't given as a value."]}, "run_times": {"this_property": ["r²SCAN single point with electric field gradients (12 atoms, 648 k-points): 2.8 min on 4 vCPUs (Intel Xeon).", "r²SCAN single point with electric field gradients on a coarser k-mesh as a check (12 atoms, 320 k-points): 57 s on 4 vCPUs (Intel Xeon).", "r²SCAN single point (12 atoms, 320 k-points): 15 s on 16 vCPUs (AMD EPYC).", "Together these used 19 vCPU-minutes."]}}